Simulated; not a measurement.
{"formula": "SrNi2P4", "space_group": "I4/mmm", "property": "Bader charges", "method": {"name": "r²SCAN, with Bader's analysis of the density", "program": "our DFT code", "known_error": "In our tests on over 100 crystals, our DFT code's and VASP's mean charges of an element differed by 0.01 e in the median, and by about 0.3 e at most, in perchlorates, where our DFT code's match a calculation with all the electrons."}, "notes": ["A Bader charge is not an oxidation state: in a salt it's usually smaller, and in an alloy it also counts how the atoms share the space.", "Our own script averages the atoms' charges, and gives any maximum of the density on a bond between two like atoms of a non-metal or metalloid to those atoms.", "Electrons between the atoms, as in an electride, count as an atom's unless the density has a maximum there."], "values": {"mean_charges_e": {"Sr": 1.48, "Ni": 0.02, "P": -0.38}, "mean_basin_volumes_Å3": {"Sr": 18.2, "Ni": 13.4, "P": 18.3}}, "structure": {"cell": {"a": 6.563, "c": 5.489}, "sites": [["Sr", "2a", 0, 0, 0], ["Ni", "4d", 0, 0.5, 0.25], ["P", "8j", 0.2608, 0.5, 0]], "relaxed_in": "r²SCAN", "starting_structure": "a calculated one from the Alexandria database"}, "ground_state": {"method": "r²SCAN", "program": "our DFT code", "energy_above_hull_meV_per_atom": 0, "magnetic_order": "none"}, "run_times": {"this_property": ["Our DFT code, r²SCAN single point with Bader charges (7 atoms, 9×9×9 k-mesh): 12 s on 4 vCPUs (AMD EPYC)."]}}